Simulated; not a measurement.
{"formula": "Y2Ru2Si2B", "space_group": "C2/m", "property": "electric field gradients and quadrupole couplings", "method": {"name": "r²SCAN", "program": "dft", "known_error": "In our tests on 74 crystals, 83 quadrupole couplings of various elements lay typically 10% from the measured ones, and within 25% four times in five, though small ones can be far off."}, "notes": ["The gradients are for atoms at rest. Vzz is the tensor's principal value of largest size. A coupling is the size of eQVzz/h, for the isotope's tabulated quadrupole moment Q (Stone, IAEA, INDC(NDS)-0833, 2021)."], "caution": "Some of these results are doubtful; see the notes after them.", "structure": {"cell": {"a": 10.787, "b": 4.142, "c": 6.928, "beta": 128.83}, "sites": [["Y", "4i", 0.4358, 0, 0.1731], ["Ru", "4i", 0.2123, 0, 0.3172], ["Si", "4i", 0.1558, 0, 0.6009], ["B", "2a", 0, 0, 0]], "relaxed_in": "r²SCAN", "starting_structure": "a calculated one from the Alexandria database"}, "values": {"sites": {"Y": {"Vzz_1e21_V_per_m2": -1.63, "asymmetry": 0.17}, "Ru": {"Vzz_1e21_V_per_m2": 1.79, "asymmetry": 0.69, "isotope": "101Ru", "quadrupole_coupling_size_MHz": 19.9, "highest_NQR_line_MHz": 5.54}, "Si": {"Vzz_1e21_V_per_m2": 3.65, "asymmetry": 1.0}, "B": {"Vzz_1e21_V_per_m2": -1.83, "asymmetry": 0.44, "Vzz_axis": "towards a neighbouring Ru", "isotope": "11B", "quadrupole_coupling_size_MHz": 1.8, "highest_NQR_line_MHz": 0.928}}}, "ground_state": {"method": "r²SCAN", "program": "dft", "energy_above_hull_meV_per_atom": 0, "magnetic_order": "none"}, "notes_on_the_results": {"notes": ["By Löwdin's projections, B's p orbital along the axis of Vzz holds 0.90 electrons, and the two across it 0.80 each on average. These counts move charge from anions to cations, so they compare only between sites with like neighbours, and to about 0.03 electron. In our tests an imbalance of under 0.2 electron followed the gradient poorly.", "At Y, Ru and Si, a coarser mesh of k-points may change the gradient by up to a quarter, or by 0.04 × 10²¹ V/m² where it is small.", "Where the asymmetry is near 1, Vzz's sign and axis say little."]}, "run_times": {"this_property": ["r²SCAN single point with electric field gradients, 2 runs (7 atoms): 13 s (1,620 k-points) and 20 s (3,200 k-points) on 16 vCPUs (AMD EPYC).", "r²SCAN single point (7 atoms, 720 k-points): 28 s on 4 vCPUs (AMD EPYC).", "Together these used 11 vCPU-minutes."]}}